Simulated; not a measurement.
{"formula": "Ba2Au3GaSn4", "space_group": "P-4m2", "property": "electric field gradients and quadrupole couplings", "method": {"name": "r²SCAN", "program": "dft", "known_error": "These runs use's own PAW data, which differ from the ground state's."}, "notes": ["The gradients are for atoms at rest. Vzz is the tensor's principal value of largest size. A coupling is the size of eQVzz/h, for the isotope's tabulated quadrupole moment Q (Stone, IAEA, INDC(NDS)-0833, 2021). A site's number counts its element's sites in the structure's order.", "Spin–orbit coupling is left out, which can move the gradients at and beside Au and Sn. In our tests it moved some heavy elements' by next to nothing, and Bi's in Bi₂Se₃ by over half."], "caution": "Some of these results are doubtful; see the notes after them.", "structure": {"cell": {"a": 4.831, "c": 11.302}, "sites": [["Ba", "2g", 0, 0.5, 0.244], ["Au", "1a", 0, 0, 0], ["Au", "2g", 0, 0.5, 0.6303], ["Ga", "1b", 0.5, 0.5, 0], ["Sn", "1c", 0.5, 0.5, 0.5], ["Sn", "1d", 0, 0, 0.5], ["Sn", "2g", 0, 0.5, 0.8724]], "relaxed_in": "r²SCAN", "starting_structure": "a calculated one from the Alexandria database"}, "values": {"sites": {"Ba": {"Vzz_1e21_V_per_m2": 3.99, "asymmetry": 0.92, "isotope": "137Ba", "quadrupole_coupling_size_MHz": 22.8, "highest_NQR_line_MHz": 12.9}, "Au1": {"Vzz_1e21_V_per_m2": -10.9, "asymmetry": 0.0, "Vzz_axis": "along c", "isotope": "197Au", "quadrupole_coupling_size_MHz": 144, "highest_NQR_line_MHz": 71.8}, "Au2": {"Vzz_1e21_V_per_m2": -5.19, "asymmetry": 0.01, "Vzz_axis": "along c (towards a neighbouring Sn)", "isotope": "197Au", "quadrupole_coupling_size_MHz": 68.7, "highest_NQR_line_MHz": 34.3}, "Ga": {"Vzz_1e21_V_per_m2": -5.8, "asymmetry": 0.0, "isotope": "69Ga", "quadrupole_coupling_size_MHz": 24.0, "highest_NQR_line_MHz": 12.0}, "Sn1": {"Vzz_1e21_V_per_m2": -15.4, "asymmetry": 0.0}, "Sn2": {"Vzz_1e21_V_per_m2": -14.2, "asymmetry": 0.0}, "Sn3": {"Vzz_1e21_V_per_m2": 4.41, "asymmetry": 0.1}}}, "ground_state": {"method": "r²SCAN", "program": "dft", "energy_above_hull_meV_per_atom": 0, "magnetic_order": "none"}, "notes_on_the_results": {"notes": ["By Löwdin's projections in the DFT code, Au1's d orbitals hold 9.65 electrons, and dxy + dx²−y² − (dxz + dyz)/2 − dz² is −0.01, with z along the axis of Vzz; Au2's d orbitals hold 9.62 electrons, and dxy + dx²−y² − (dxz + dyz)/2 − dz² is −0.01, with z along the axis of Vzz. These counts move charge from anions to cations, so they compare only between sites with like neighbours, and to about 0.03 electron. A positive imbalance makes Vzz more positive, but uneven p orbitals, which aren't counted, often outweigh it.", "The gradient at Au1 and Au2 is less sure than the known error says. Those of linear gold(I) were 11 to 38% too small, and those of square-planar gold(III) up to 1.9 mm/s off, most of all where the measured one is near zero.", "At Ba, Ga, Sn1, Sn2 and Sn3, a coarser mesh of k-points may change the gradient by up to a quarter, or by 0.04 × 10²¹ V/m² where it is small.", "Where the asymmetry is near 1, Vzz's sign and axis say little."]}, "run_times": {"this_property": ["r²SCAN single point with electric field gradients (10 atoms, 1,440 k-points): 77 s on 4 vCPUs (Intel Xeon).", "r²SCAN single point with electric field gradients on a coarser k-mesh as a check (10 atoms, 726 k-points): 85 s on 4 vCPUs (Intel Xeon).", "r²SCAN single point (10 atoms, 384 k-points): 48 s on 4 vCPUs (AMD EPYC).", "Together these used 14 vCPU-minutes."]}}